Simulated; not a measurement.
{"formula": "MgPaPuO6", "space_group": "P-31c", "property": "refractive index and optical absorption", "method": {"name": "r²SCAN by independent particles, moved to HSE06's gap, without excitons, local fields, phonons or spin–orbit coupling", "program": "dft", "known_error": "We have no test on magnets, and in our tests on 54 other crystals with direct gaps over 1.2 eV, it missed the refractive index measured below the gap by 3% on average."}, "notes": ["Spin–orbit coupling, which is left out, splits a partly filled f shell, and may change the gap and this spectrum markedly.", "The onsets share the error of HSE06's gap. We have no test on such magnets, and in our tests on four magnetic dioxides of actinides HSE06 missed the measured gap by 0.3 eV on average.", "The remaining notes are on the crystal's structure and ground state.", "Few compounds of Pa have been made, so a missing competing phase is likelier than usual.", "A partly filled 5f shell has several states in r²SCAN, and a calculation can end in one that is up to 0.1 eV per atom above the lowest, with another gap and another ranking of the magnetic orders.", "r²SCAN puts the filled 5f levels of plutonium too high and the empty ones too low, so the real gap may be much wider than r²SCAN's, as it was by 1.5 to 2 eV in our tests of three dioxides.", "r²SCAN can choose the wrong magnetic order, or give one to a crystal that really has none."], "caution": "Some of these results are doubtful; see the notes after them.", "values": {"refractive_index_at_long_wavelengths": 2.15, "electronic_permittivity": 4.61, "refractive_index_at_589_nm": 2.22, "refractive_index_at_589_nm_by_polarisation": {"across c": 2.23, "along c": 2.19}, "birefringence_at_long_wavelengths": 0.038, "birefringence_at_589_nm": 0.041, "abbe_number": 19, "onset_of_direct_absorption_at_1_per_μm_eV": 2.85, "onset_above_band_gap_eV": 0.19, "onset_of_direct_absorption_at_10_per_μm_eV": 4.77, "direct_absorption_at_589_nm_per_μm": 0, "efficiency_of_an_ideal_solar_cell_0.5_μm_thick_by_direct_absorption_percent": 4.2}, "structure": {"cell": {"a": 5.372, "c": 9.643}, "sites": [["Mg", "2c", "1/3", "2/3", 0.25], ["Pa", "2b", 0, 0, 0], ["Pu", "2d", "2/3", "1/3", 0.25], ["O", "12i", 0.004, 0.3365, 0.1316]], "relaxed_in": "r²SCAN", "starting_structure": "a calculated one from the Alexandria database"}, "ground_state": {"method": "r²SCAN", "program": "dft", "energy_above_hull_meV_per_atom": 80, "magnetic_order": "ferromagnetic"}, "notes_on_the_results": {"notes": ["Every transition is moved up by 1.50 eV, which makes the least direct gap 2.77 eV, as in HSE06. The band gap in HSE06 is 2.66 eV, and without phonons nothing is absorbed between the two.", "The transition across r²SCAN's least direct gap, at Γ, is forbidden or nearly so: its Kane energy 2|p|²/m is under 0.01 eV. The first transition at that point whose mean Kane energy is 1 eV or more lies 2.63 eV higher.", "Some polarisation reaches 1 per μm at 2.85 eV, and at 2.93 eV all of them do, a spread of 0.09 eV. By axis, it is first reached at 2.85 eV across c and 2.93 eV along c.", "Up to 10 eV, the mean ε₂, smoothed by 0.1 eV, has 5 peaks, of which the lowest in energy and the most prominent are 0.19 at 2.9 eV, 3.8 at 5.2 eV, 5.7 at 6.1 eV and 4.6 at 8.5 eV.", "Sunlight (AM1.5G) offers 4.4 mA/cm² above the band gap of 2.66 eV, of which a film 500 nm thick on a mirror, with no reflection at its front, absorbs 1.9 by direct transitions. With only the radiative loss of a perfect absorber with that gap, a film's efficiency would be 4.2%. That is as uncertain as the absorption near the edge.", "The shift exceeds the gap that it corrects, so the strength of the absorption near the edge is uncertain. Where that absorption is strong, the index is uncertain too, even at long wavelengths. In a magnet one shift for all transitions is crude, and those within an ion's own shell, which colour many such crystals, are missing. With Pa and Pu, spin–orbit coupling could lower the edge by anything from almost nothing to about 1.2 eV, and no value from this spectrum is corrected for that. If p, d or f levels of Pa and Pu form a band edge, spin–orbit coupling mixes them, which can brighten a weak or forbidden transition, though not one that parity forbids, and can shrink the spread between polarisations. r²SCAN misplaces the f levels of Pa and Pu, so the transitions from or to them are unreliable.", "The remaining notes are on the crystal's structure and ground state.", "The ground state's moments on plutonium are the spins alone, without the orbital moments that spin–orbit coupling brings. The real moments on plutonium, and their order, may be quite different, or they may vanish."]}, "run_times": {"this_property": ["HSE06 single point with band energies (18 atoms, 32 k-points, bands at 7 k-points, spin-polarised): 11 min on 16 vCPUs (Intel Xeon).", "PBEsol+U single point, 3 runs (18 atoms, 12 k-points, spin-polarised): 21 to 69 s each on 4 vCPUs (Intel Xeon), summing to 2.0 min.", "PBEsol+U search for the lowest filling of the orbitals (18 atoms, 12 k-points, spin-polarised, light settings): 3.5 min on 4 vCPUs (Intel Xeon).", "HSE06 single point with band energies, with its SCF unconverged, 2 runs (18 atoms, 32 k-points, bands at 7 k-points, spin-polarised): 3.3 to 5.4 min each on 16 vCPUs (Intel Xeon).", "r²SCAN single point with independent-particle optics, 2 runs (18 atoms, 180 k-points, spin-polarised): 6.0 min (1 k-point for the optics, 72 empty bands) and 23 min (101 empty bands, k·p interpolation between the k-points) on 16 vCPUs (Intel Xeon).", "Together these used 13 vCPU-hours."]}}